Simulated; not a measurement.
{"formula": "Zn3SnF8", "space_group": "Cm", "property": "effective masses", "method": {"name": "r²SCAN without spin–orbit coupling or phonons, as the bare bands' conductivity masses, averaged over each edge's carriers at 300 K", "program": "The DFT code and BoltzTraP2 26.3.1", "known_error": "In our tests against HSE06 with spin–orbit coupling, r²SCAN's mean masses were 8% off for the electrons of 12 semiconductors and 13% off for the holes of nine, which were mostly too light."}, "notes": ["A carrier's mass is the harmonic mean over directions.", "The distance to the next band is the least at one k-point, among the states within 0.1 eV of the edge.", "Coordinates of k are in the reciprocal axes of the conventional cell.", "The remaining notes are on the crystal's structure and ground state.", "The gap of a halide in r²SCAN is typically 25 to 35% too narrow, by our tests."], "values": {"electron_mass_mₑ": 0.99, "electron_masses_by_direction_mₑ": {"at 14° from the normal to the bc plane": 0.62, "along b": 0.84, "at 14° from c": 4.6}, "electron_density_of_states_mass_mₑ": 1.3, "effective_density_of_conduction_states_at_300_K_per_cm3": 3.9e+19, "conduction_bottom_at": "zone-boundary point k = (1, 0, −0.5)", "distance_to_the_next_conduction_band_eV": 1.09, "hole_mass_mₑ": 2.8, "hole_masses_by_direction_mₑ": {"along c": 1.8, "along b": 2.0, "normal to the bc plane": 41}, "hole_density_of_states_mass_mₑ": 5.7, "effective_density_of_valence_states_at_300_K_per_cm3": 3.4e+20, "valence_top_at": "near k = (0, 0.54, 0)", "distance_to_the_next_valence_band_eV": 0.72}, "structure": {"cell": {"a": 12.003, "b": 4.067, "c": 8.675, "beta": 118.45}, "sites": [["Zn", "2a", 0, 0, 0], ["Zn", "2a", 0.097, 0, 0.4686], ["Zn", "2a", 0.2735, 0, 0.9346], ["Sn", "2a", 0.3618, 0, 0.442], ["F", "2a", 0.0882, 0, 0.8658], ["F", "2a", 0.1112, 0, 0.2589], ["F", "2a", 0.2381, 0, 0.6892], ["F", "2a", 0.31, 0, 0.1824], ["F", "2a", 0.4692, 0, 0.9982], ["F", "2a", 0.5572, 0, 0.4784], ["F", "2a", 0.8195, 0, 0.9515], ["F", "2a", 0.9141, 0, 0.4002]], "relaxed_in": "r²SCAN", "starting_structure": "a calculated one from the Alexandria database"}, "ground_state": {"method": "r²SCAN", "program": "dft", "energy_above_hull_meV_per_atom": 102, "magnetic_order": "none"}, "run_times": {"this_property": ["r²SCAN single point with band energies, 5 runs (12 atoms, 60 k-points): from 10 s (bands at 85 k-points) to 19 s (bands at 279 k-points) on 16 vCPUs (AMD EPYC), summing to 73 s.", "r²SCAN single point with band energies (12 atoms, 60 k-points, bands at 1 k-point): 12 s on 4 vCPUs (AMD EPYC).", "BoltzTraP2, band interpolation and Boltzmann transport (12 atoms, 2 bands, 582 irreducible k-points): 7 s on 4 vCPUs (AMD EPYC).", "Together these used 21 vCPU-minutes."]}}